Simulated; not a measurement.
{"step": "a step that breaks N263–H266 and forms Ga102–H266 and Al143–O184, which the search gave in place of Ga• + NH₃ → Ga–NH₂ + H", "site": "a dangling bond on Ga, backed by two As and one O", "place": "0.5 Å into the In₀.₅Ga₀.₅As from interface 1, the upper cation-terminated (001) face of In₀.₅Ga₀.₅As under Al₂O₃", "stack": "Al₂O₃ on cation-terminated In₀.₅Ga₀.₅As(001)", "model": "The clean cell has 262 atoms and is 11.8 × 11.7 Å in the plane. It repeats 19 Å of In₀.₅Ga₀.₅As and 13 Å of amorphous Al₂O₃, with no vacuum. The cell is a periodic stack of 19 Å of In₀.₅Ga₀.₅As(001), at its own r²SCAN lattice in the plane, and 13 Å of amorphous Al₂O₃, of about 3.2 g/cm³. The alloy is ordered, with In and Ga in alternate planes that are normal to the interface. The channel's two faces have 19 In–O, 14 Ga–O and 2 Ga–H bonds. The film has just enough oxygen to close every shell. The learned potentials NEP89 and PET-MAD melted the film and cooled it over about 140 ps, with restraints that kept the faces' chosen bonds, the layers and a small dipole, and kept it from crystallising. It was chosen from several such quenches for a clean gap and a weak field in the channel, in r²SCAN. r²SCAN made and undid 12 defects in it, to let it settle, and relaxed its atoms and its period. A real interface has many local structures, and this is only one model. The disorder of so small a cell leaves a built-in field of about 0.5 V/nm in the film, in HSE06, which shifts its levels with depth.", "method": "Plane-wave PAW DFT in our DFT code, with waves that fade out about a cutoff of 510 eV and end at 561, the one k-point (¼, ¼, ¼) and 0.01 eV of Gaussian smearing. A model of springs sketched routes for this step, with its possible partners and the sides from which they meet. A learned potential followed those, and proposed 2 routes. The meta-GGA r²SCAN took a single point at each one's top, and relaxed the ends of each, with all atoms free in a fixed lattice. It ran a climbing-image nudged elastic band of five inner images on 2 of them, and the one with about the lowest top is given, with a preference for the named bonds and for low ends. The screened hybrid HSE06 then relaxed that route's ends and band again. The values in the double range-separated hybrid HISS and the long-range corrected hybrid LC-ωPBE are single points on HSE06's structures. The values in r²SCAN+rVV10 and the GGA RPBE are single points on r²SCAN's structures. The periodic images of each stage's fitted dipole are removed by this study's own model of layered dielectrics. Every functional's start, top and end were solved with a search for lower electronic states. This is one step at one site of one model, and another mechanism can be lower. The energies have no vibrations, tunnelling or temperature.", "known_errors": "Against 10 measured activation energies of H₂'s reaction with dangling bonds and of the H's loss, with zero-point terms, HSE06 was 0.35 eV off on average (16% of their size). That missed our marks, but beat predicting no change between like cases. The others' mean misses were: HISS 0.36 eV (17%), r²SCAN 0.39 eV (18%). At the Si and Ge of a channel, its barriers counted from H₂ in the gas were on average 0.33 eV too low (21%), and its energies to free an H atom 0.48 eV too high (18%). Some of the measured barriers count from H₂ dissolved in the oxide, which could move that first error by 0.1 eV (6%) either way. Those are all in Si, SiGe, SiC or SiO₂, and no other material's, passivant's or step's energy was checked. In 162 cases drawn at random, a wider search from another seed found a top over 0.1 eV lower in r²SCAN for 11, by up to 1.05 eV (65% of its barrier). In 124 cases, VASP's r²SCAN barrier on the same structures differed by 0.01 eV on average (0.9%). A site alone was relaxed once from the clean stack's structure, with no search for lower forms. ", "notes": ["The path was begun for the named step, so a more direct one between these ends can be much lower.", "In HSE06 and r²SCAN the H that is given off ends bonded to Ga102, and not as a free atom.", "In HSE06 the program warned that an end may lie above its minimum, which would make the barrier from it too low.", "In HSE06 the path dips at least 0.08 eV under its end on that side of the top, so the barrier from that dip is higher.", "In r²SCAN another route's end, with the products placed otherwise, lies 0.18 eV under this one's, so the barrier from there is that much higher.", "In r²SCAN, r²SCAN+rVV10 and RPBE the end has a hole in the stack's own bands, or on atoms further from the site. Its energy then may depend on this thin cell, so no barrier or reaction energy uses it."], "conventions": "The reaction energy is the end's less the start's. Each is this route's own local minimum, with the reactants or the products side by side, and their lowest form can lie well under it. Atoms keep their numbers in the clean stack, but for added ones and the site's own H, which follow those, and z runs across the layers. Each near atom is given in one periodic image, so a bond may cross the cell's edge. An IAO charge is an atom's charge in our DFT code's intrinsic atomic orbitals.", "bonds_in_HSE06": {"broken": ["N263–H266"], "formed": ["Ga102–H266", "Al143–O184"]}, "barrier_eV": {"HSE06": 1.78, "HISS": 1.82, "LC-ωPBE": 1.78, "r²SCAN": 1.58, "r²SCAN+rVV10": 1.58, "RPBE": 1.49}, "reverse_barrier_eV": {"HSE06": 0.32, "HISS": 0.34, "LC-ωPBE": 0.48}, "reaction_energy_eV": {"HSE06": 1.47, "HISS": 1.49, "LC-ωPBE": 1.3}, "eV over the neutral dangling bond alone and NH₃ in the gas": {"start": {"HSE06": -0.22, "HISS": -0.32, "LC-ωPBE": -0.38, "r²SCAN": -0.49, "r²SCAN+rVV10": -0.78, "RPBE": 0.34}, "top": {"HSE06": 1.56, "HISS": 1.51, "LC-ωPBE": 1.4, "r²SCAN": 1.09, "r²SCAN+rVV10": 0.79, "RPBE": 1.83}, "end": {"HSE06": 1.25, "HISS": 1.17, "LC-ωPBE": 0.92}}, "agreement_of_the_functionals": {"spread_of_the_barrier": "0.33 eV, or 19% of HSE06's barrier", "all_give_the_reaction_energy_one_sign": true}, "paths": {"HSE06": {"distance_along_it_angstrom": [0.0, 1.23, 2.19, 3.3, 3.59, 4.73, 5.76], "uncorrected_energy_eV": [0.0, 0.18, 1.78, 1.37, 1.4, 1.47, 1.45], "lengths_angstrom": {"Ga102–N263": [3.52, 3.24, 3.4, 3.73, 3.77, 3.99, 4.18], "Ga102–H266": [2.74, 2.35, 1.59, 1.56, 1.56, 1.56, 1.56], "Al143–O184": [2.44, 2.18, 2.14, 2.1, 2.07, 2.01, 1.99], "N263–H266": [1.02, 1.03, 2.13, 2.74, 2.77, 2.87, 3.02]}}, "r²SCAN": {"distance_along_it_angstrom": [0.0, 0.54, 1.25, 1.8, 2.46, 3.04, 3.62], "uncorrected_energy_eV": [0.0, 0.01, 0.07, 0.49, 1.57, 1.41, 1.22], "lengths_angstrom": {"Ga102–N263": [3.53, 3.55, 3.41, 3.17, 3.43, 3.85, 4.2], "Ga102–H266": [2.77, 2.67, 2.49, 2.11, 1.61, 1.54, 1.55], "Al143–O184": [2.48, 2.45, 2.21, 2.16, 2.13, 2.07, 2.0], "N263–H266": [1.02, 1.02, 1.03, 1.15, 1.98, 2.63, 3.03]}}}, "hydrogen's_vibrations_in_r²SCAN": {"moving_atoms_with_all_others_held": ["H266"], "harmonic_modes_per_cm": {"start": [966, 1176, 3300], "top": [150, 675, 1347], "end": [543, 625, 1951]}, "note": "The top's unstable mode needs atoms that are held here, so it isn't among these, and the top's zero-point term keeps a mode too many.", "zero_point_energy_to_add_eV": {"barrier": {"H": -0.203, "D": -0.143}, "reverse_barrier": {"H": -0.059, "D": -0.041}, "reaction_energy": {"H": -0.144, "D": -0.102}}}, "rates": {"about": "Estimates as (kT/h) exp(−barrier/kT), with any zero-point term above, and with no entropy or tunnelling. They are for atoms that already lie as at that end, so the supply of a reactant isn't in them. A barrier under 0.15 eV has none, nor has a path with no top between its ends, or an end that is held or that lies over a dip. The isotope ratio is from the harmonic partition functions of the modes above. An error of 0.1 eV is a factor of 18 at 125 °C, and of 6 at 400 °C.", "forward at 125 °C": {"log10_per_second": {"HSE06": -7.0, "HISS": -7.5, "LC-ωPBE": -7.0, "r²SCAN": -4.5, "r²SCAN+rVV10": -4.5, "RPBE": -3.4}, "spread_in_decades": 4.1, "rate_over_that_with_D_for_every_moving_H": 4.1}, "forward at 400 °C": {"log10_per_second": {"HSE06": 1.3, "HISS": 1.0, "LC-ωPBE": 1.3, "r²SCAN": 2.8, "r²SCAN+rVV10": 2.8, "RPBE": 3.5}, "spread_in_decades": 2.5, "rate_over_that_with_D_for_every_moving_H": 2.0}, "reverse at 125 °C": {"log10_per_second": {"HSE06": 9.6, "HISS": 9.4, "LC-ωPBE": 7.6}, "spread_in_decades": 2.0, "rate_over_that_with_D_for_every_moving_H": 1.4}, "reverse at 400 °C": {"log10_per_second": {"HSE06": 11.2, "HISS": 11.0, "LC-ωPBE": 10.0}, "spread_in_decades": 1.2, "rate_over_that_with_D_for_every_moving_H": 1.2}}, "electrons_in_HSE06": {"gap of In₀.₅Ga₀.₅As, eV": 0.52, "start": {"iao_charges": {"N263": -0.72, "H264": 0.31, "H265": 0.31, "H266": 0.3, "Ga102": 0.33}, "hirshfeld_spins": {"Ga102": 0.41, "As94": 0.1, "As93": 0.1}, "localised orbitals over the valence edge of In₀.₅Ga₀.₅As": [{"eV": 0.26, "spin": "up", "filling": 1.0, "largest_shares": {"Ga102": 0.31, "As93": 0.11, "As94": 0.1, "H266": 0.07}}, {"eV": 1.44, "spin": "down", "filling": 0.0, "largest_shares": {"Ga102": 0.2, "As94": 0.06, "As93": 0.06, "H266": 0.04}}]}, "top": {"iao_charges": {"N263": -0.6, "H264": 0.31, "H265": 0.31, "H266": -0.09, "Ga102": 0.42}, "hirshfeld_spins": {"N263": 0.59}, "localised orbitals over the valence edge of In₀.₅Ga₀.₅As": [{"eV": 0.33, "spin": "down", "filling": 0.0, "largest_shares": {"N263": 0.43, "H266": 0.08, "As96": 0.07, "H265": 0.07}}]}, "end": {"iao_charges": {"N263": -0.87, "H264": 0.28, "H265": 0.28, "H266": -0.12, "Ga102": 0.4}, "hirshfeld_spins": {"As96": 0.5, "As95": 0.09}, "localised orbitals over the valence edge of In₀.₅Ga₀.₅As": [{"eV": 0.27, "spin": "down", "filling": 0.0, "largest_shares": {"As96": 0.4, "As95": 0.08}}]}}, "ends_in_HSE06": {"start": [{"atom": "N263", "bonds_angstrom": {"H265": 1.016, "H266": 1.019, "H264": 1.019, "In103": 2.369}, "bond_angles_degrees": [106.6, 106.8, 107.0, 109.0, 109.2, 117.7]}, {"atom": "H264", "bonds_angstrom": {"N263": 1.019}}, {"atom": "H265", "bonds_angstrom": {"N263": 1.016}}, {"atom": "H266", "bonds_angstrom": {"N263": 1.019}}, {"atom": "Ga102", "bonds_angstrom": {"O108": 1.918, "As94": 2.465, "As93": 2.636}, "bond_angles_degrees": [103.8, 109.0, 121.1]}], "end": [{"atom": "N263", "bonds_angstrom": {"H264": 1.013, "H265": 1.015, "In103": 2.084}, "bond_angles_degrees": [104.5, 110.1, 110.5]}, {"atom": "H264", "bonds_angstrom": {"N263": 1.013}}, {"atom": "H265", "bonds_angstrom": {"N263": 1.015}}, {"atom": "H266", "bonds_angstrom": {"Ga102": 1.556}}, {"atom": "Ga102", "bonds_angstrom": {"H266": 1.556, "O108": 1.922, "As94": 2.434, "As93": 2.57}, "bond_angles_degrees": [102.5, 106.5, 107.5, 109.5, 112.8, 118.1]}]}, "near_atoms_in_HSE06_angstrom": {"start": {"H266": [-0.32, 1.12, 0.62], "Ga102": [-0.54, -1.07, -1.01], "H264": [0.38, 2.47, -0.01], "N263": [-0.45, 2.12, 0.48], "H265": [-0.44, 2.56, 1.4], "O182": [-0.82, -0.62, 2.47], "O108": [-1.6, -2.34, -0.05], "O231": [2.06, -1.24, 1.85], "Al147": [0.9, -0.47, 2.98], "Al241": [-1.4, -2.28, 1.76], "As93": [-1.66, 0.72, -2.59], "In103": [-2.35, 2.48, -0.89], "O111": [3.18, 0.86, 0.84], "As94": [1.01, -2.27, -2.5], "O155": [1.53, 1.17, 3.25], "O115": [-3.43, 2.13, 0.85], "Al202": [2.9, 1.79, 2.31], "As96": [0.98, 3.71, -2.31], "O229": [-2.47, 1.7, 3.38], "O184": [2.53, 3.3, 1.63], "O106": [-2.08, 4.48, -0.65], "Al170": [-3.22, 2.99, 2.42], "O136": [0.47, 3.64, 3.46], "Al181": [0.87, 2.3, 4.51], "O173": [-2.2, 4.46, 2.19], "Al207": [1.64, 4.63, 2.4], "O162": [2.09, 5.59, 0.86], "Al174": [-0.91, 4.83, 3.5], "Al143": [3.76, 5.15, 0.62]}, "top, those over 0.1 Å from the start": {"H266": [0.0, 0.0, 0.0], "H264": [0.63, 1.94, -0.27], "N263": [-0.23, 2.1, 0.24], "H265": [0.01, 2.38, 1.2], "As93": [-1.75, 0.68, -2.62], "In103": [-2.16, 2.43, -0.82], "O115": [-3.33, 2.1, 0.87], "O184": [2.61, 3.39, 1.66], "Al143": [3.66, 4.99, 0.69]}, "end, those over 0.1 Å from the start": {"H266": [0.23, -0.17, -0.01], "H264": [0.73, 2.63, 0.15], "N263": [-0.13, 2.74, 0.68], "H265": [-0.08, 2.02, 1.39], "As93": [-1.74, 0.73, -2.47], "In103": [-1.79, 2.45, -0.55], "O115": [-3.29, 2.1, 0.89], "As96": [0.78, 3.9, -2.55], "O184": [2.65, 3.4, 1.65], "O106": [-2.2, 4.5, -0.66], "Al207": [1.53, 4.63, 2.37], "O162": [1.96, 5.56, 0.8], "Al143": [3.58, 4.89, 0.72]}}, "other_routes_in_r²SCAN": ["Its top lies 0.08 eV over the given one's."], "run_times": ["r²SCAN relaxation in our DFT code (262 atoms): 176 s on 16 vCPUs (AMD EPYC).", "r²SCAN single point with a search for lower states in our DFT code, 5 runs (261 to 265 atoms): 114 to 908 s each on 32 vCPUs (AMD EPYC, Intel Xeon).", "sketches of the reaction's routes from a model of springs: 5 s on 2 vCPUs (AMD EPYC).", "searches for saddles and their ends with a learned potential, and not DFT (265 atoms): 112 s on one shared H100.", "r²SCAN single point in our DFT code, 2 runs (265 atoms): 243 to 328 s each on 16 vCPUs (AMD EPYC 9755, Intel Xeon 6975P-C).", "r²SCAN relaxation of a reaction's end in our DFT code, 5 runs (261 to 265 atoms): 362 to 1,726 s each on 16 vCPUs (AMD EPYC, Intel Xeon).", "r²SCAN elastic band in our DFT code, 2 runs (265 atoms): 5,498 to 8,207 s each on 32 vCPUs (AMD EPYC 9755, Intel Xeon).", "HSE06 relaxation in our DFT code (262 atoms): 330 s on 32 vCPUs (AMD EPYC).", "HSE06 single point with a search for lower states in our DFT code, 2 runs (261 to 262 atoms): 55 to 96 s each on one H200.", "HSE06 relaxation of a reaction's end in our DFT code, 2 runs (265 atoms): 1,392 to 2,278 s each on 32 vCPUs (AMD EPYC, Intel Xeon).", "HSE06 elastic band in our DFT code (265 atoms): 660 s on one H100.", "HSE06 single point with a search for lower states in our DFT code, 3 runs (265 atoms): 62 to 110 s each on one H100.", "HSE06 relaxation of a reaction's end in our DFT code (261 atoms): 32 s on one H200.", "HISS single point with a search for lower states in our DFT code, 4 runs (262 to 265 atoms): 74 to 124 s each on one H100.", "HISS single point with a search for lower states in our DFT code (261 atoms): 82 s on one H200.", "RPBE single point with a search for lower states in our DFT code, 5 runs (261 to 265 atoms): 92 to 363 s each on 32 vCPUs (AMD EPYC, Intel Xeon).", "r²SCAN+rVV10 single point with a search for lower states in our DFT code, 5 runs (261 to 265 atoms): 99 to 540 s each on 32 vCPUs (AMD EPYC, AMD EPYC 9755, Intel Xeon).", "LC-ωPBE single point with a search for lower states in our DFT code, 3 runs (265 atoms): 170 to 205 s each on one H100.", "LC-ωPBE single point with a search for lower states in our DFT code, 2 runs (261 to 262 atoms): 111 to 182 s each on one H200.", "r²SCAN displacements of hydrogen in our DFT code, 3 runs (265 atoms): 611 to 902 s each on 16 vCPUs (AMD EPYC)."]}